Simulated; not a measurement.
{"material": "amorphous SiO₂/largely crystalline HfO₂ with an oxide layer of 75% Te and 25% La", "family": "dipole layers between amorphous silica and largely crystalline hafnia", "design": {"dopant": "Te", "codopant": "La", "share": 25}, "added_cations_1e14_per_cm2": {"La": 1.81, "Te": 5.44}, "method": "Learned potentials made this structure. NEP89 quenched the two films, and PET-MAD relaxed them, and then, with every mass set to 25 u, melted the middle of the stack at 5000 K, held it at 3200 K for 4.5 ps, cooled it to 1400 K in 9 ps and then to 100 K, and relaxed it. r²SCAN at 500 eV (PAW, Γ point, dipole correction) then relaxed it for up to 12 steps, towards 0.12 eV/Å. Atoms tagged 0 stayed where the potentials put them, and those tagged 2 moved as one body. The undoped stacks' and crystalline oxides' values were calculated beforehand in the DFT code, with the same PAW files. A threshold shift is the vacuum step of a blank, which is the same stack with a layer of HfO₂, less this stack's.", "check_against_measurements": "This method missed its check: for six elements, differences between mean shifts were 0.32 V off, where 0.25 was allowed and predicting no change gives 0.44. That supports a large change's direction, and not its size. The other quantities are unchecked. No measured shift was compared for Te.", "limits": "There is no silicon channel, gate metal or fixed charge, and the layer was put at the interface by hand. The potentials have no explicit long-range electrostatics. PET-MAD's energies favour large dipoles more than r²SCAN's do, so it probably exaggerates differences between layers. The slab's free faces can set its gap. The melt's height is fixed by an assumed volume for each oxide, which the added thickness mostly repeats.", "note": "This is one small glass. Its step scatters from glass to glass by 0.6 to 1.2 V, depending on the layer, so only the mean of many is a prediction. A state's shares are as the DFT code divides it among the atoms, and another division would give other shares.", "zero_of_the_shifts": "The blank only adds HfO₂ to HfO₂, which should shift nothing, yet its vacuum step lies 0.26 ± 0.05 V from that of the stack with no layer, for an unknown cause. So the zero of these shifts is unsure by about that much, and those from the blank were mostly more negative than the measured ones.", "threshold_shift_of_all_cells_V": {"mean": -0.716, "standard_error": 0.081, "cells": 128, "mean_from_the_stack_with_no_layer": -0.451}, "r2SCAN": {"vacuum_step_hafnia_less_silica_eV": -0.236, "slab_gap_eV": 2.988, "highest_filled_state_shares": {"O": 0.95, "Si": 0.0, "Hf": 0.05, "Te": 0.0, "La": 0.0}, "lowest_empty_state_shares": {"O": 0.46, "Si": 0.01, "Hf": 0.05, "Te": 0.46, "La": 0.02}, "threshold_shift_V": -1.352, "largest_force_left_eV_per_angstrom": 0.083, "dopants": {"La": {"effective_coordination_number": 6.25, "oxygen_bond_angstrom": 2.493, "share_of_its_oxygens_on_Si": 0.25, "share_of_its_oxygens_on_Hf": 0.58}, "Te": {"effective_coordination_number": 3.24, "oxygen_bond_angstrom": 1.918, "share_of_its_oxygens_on_Si": 0.21, "share_of_its_oxygens_on_Hf": 0.63}}, "Si_O_Si_bridges": 45, "oxygens_on_one_Si": 7, "O_O_bonds": 0}, "structure_from_the_learned_potentials": {"cell_angstrom": [10.5, 10.5, 30.0], "elements": "O Si O O Si O O O O O O O Si Si O O Si Si O O Si O O O O O O Si Si O Si Si O Si Si Si O Si O O O Si Si O O O O O Si Si O O Si Si O O O O O O Si O O O O Si O O O O Si O O O O Hf O O Hf O O O O O O O Hf O O O O O O Hf O O O O Hf O O O Hf Hf O O Hf Hf O O O O O O O O Hf O Hf O Hf Hf O Hf O Hf O Hf O Hf Hf O Hf O O Hf O Hf Hf O O Hf O Hf O O Te Te O Te O O O O La O O O La Te Te Te O O O O O", "tags": "11101010001001110000010010011111101100010101111100010010000101001011001012222211221111222121212211221211112221111112122212222121211121212221121111111111111111111111111", "positions_angstrom": [[2.281, 5.507, 10.288], [2.051, 8.492, 13.378], [10.168, 1.824, 11.128], [10.174, 3.996, 5.341], [4.298, 0.097, 14.164], [6.128, 1.006, 5.818], [5.7, 1.493, 10.382], [4.032, 7.667, 8.442], [0.287, 7.834, 7.656], [8.171, 8.088, 8.006], [6.169, 8.378, 12.348], [9.475, 1.37, 5.732], [5.433, 10.312, 6.713], [2.932, 4.187, 9.582], [9.821, 8.524, 9.984], [9.06, 10.011, 11.735], [9.619, 8.668, 8.406], [2.504, 10.096, 6.974], [2.319, 4.42, 5.719], [2.261, 8.677, 6.172], [0.765, 8.012, 6.112], [6.796, 7.177, 10.007], [1.303, 0.606, 6.602], [10.314, 9.224, 5.501], [5.916, 3.426, 12.268], [5.412, 8.695, 6.395], [7.575, 3.194, 5.642], [1.75, 6.789, 11.128], [5.632, 7.551, 11.083], [3.654, 4.476, 12.929], [4.808, 4.506, 11.78], [8.767, 0.968, 11.134], [10.089, 4.178, 9.973], [4.936, 7.294, 7.138], [6.054, 1.815, 11.952], [0.505, 3.169, 10.822], [6.409, 2.52, 7.945], [6.594, 1.3, 9.006], [6.242, 6.45, 7.585], [1.867, 2.979, 9.927], [8.523, 5.543, 8.564], [9.919, 8.534, 11.618], [10.264, 0.127, 6.386], [8.092, 1.084, 9.639], [0.886, 3.903, 12.265], [2.578, 7.188, 12.488], [4.287, 3.897, 10.393], [5.19, 6.057, 11.614], [9.132, 2.937, 6.049], [0.816, 5.0, 5.973], [6.099, 10.469, 8.196], [1.952, 8.021, 10.12], [6.217, 2.586, 6.32], [9.75, 4.507, 8.438], [0.191, 6.791, 11.594], [9.269, 3.171, 7.653], [0.504, 5.069, 7.571], [4.152, 6.164, 6.261], [0.719, 6.55, 5.408], [4.451, 8.604, 10.595], [3.755, 4.588, 6.492], [3.553, 1.162, 15.133], [2.544, 9.824, 8.566], [3.454, 4.271, 8.056], [0.695, 9.024, 12.594], [7.463, 6.754, 8.578], [2.185, 1.274, 18.549], [7.644, 1.554, 12.174], [3.888, 0.28, 6.572], [4.923, 3.544, 5.993], [3.263, 8.631, 9.452], [9.679, 10.195, 7.848], [3.886, 0.642, 20.951], [2.762, 2.471, 22.639], [0.036, 2.463, 22.834], [4.166, 7.713, 23.129], [2.794, 0.714, 24.59], [8.046, 0.715, 24.591], [2.985, 5.779, 20.454], [8.66, 9.231, 19.042], [0.03, 5.96, 22.838], [8.04, 4.214, 24.605], [10.471, 8.105, 17.447], [6.466, 5.419, 17.014], [7.005, 2.7, 18.096], [9.728, 4.175, 14.936], [9.413, 4.21, 23.13], [2.79, 4.212, 24.6], [0.356, 0.708, 24.649], [3.719, 7.66, 20.916], [2.754, 5.957, 22.642], [9.156, 4.293, 21.05], [8.004, 5.958, 22.644], [7.752, 6.076, 20.612], [8.013, 2.474, 22.644], [0.037, 9.458, 22.83], [4.13, 2.746, 18.833], [6.717, 0.978, 20.48], [1.504, 2.462, 24.222], [8.043, 7.711, 24.595], [4.078, 4.174, 21.033], [5.602, 7.718, 24.659], [5.14, 9.099, 17.181], [7.271, 9.547, 20.502], [5.276, 9.688, 15.094], [9.119, 6.134, 19.107], [4.166, 4.214, 23.129], [6.755, 2.466, 24.226], [5.283, 9.462, 22.838], [1.609, 2.726, 16.066], [3.915, 5.675, 18.66], [1.29, 6.498, 19.444], [5.201, 0.752, 17.227], [1.218, 9.403, 19.878], [9.235, 7.658, 21.106], [0.352, 7.711, 24.654], [8.679, 9.026, 16.958], [5.606, 0.714, 24.652], [9.418, 7.709, 23.126], [5.599, 4.214, 24.658], [2.95, 2.397, 20.467], [4.172, 0.716, 23.126], [2.791, 7.711, 24.597], [6.75, 5.963, 24.23], [5.287, 2.466, 22.837], [7.958, 2.47, 20.395], [5.28, 5.966, 22.843], [3.478, 9.401, 20.007], [2.761, 9.461, 22.641], [3.377, 1.994, 16.997], [10.32, 7.91, 19.469], [1.68, 4.102, 20.244], [1.503, 9.458, 24.222], [1.79, 5.134, 14.634], [8.013, 9.461, 22.642], [10.428, 4.579, 19.474], [0.349, 4.21, 24.656], [9.423, 0.71, 23.124], [6.753, 9.463, 24.224], [9.641, 2.739, 19.084], [9.21, 0.732, 20.859], [1.499, 5.958, 24.226], [6.755, 4.362, 19.985], [5.36, 4.267, 18.45], [6.968, 6.84, 14.465], [0.395, 4.737, 17.429], [5.58, 5.857, 15.439], [7.483, 8.629, 13.758], [4.657, 3.495, 16.542], [2.177, 3.579, 13.729], [1.582, 7.878, 14.81], [3.161, 9.663, 13.444], [3.254, 8.812, 17.972], [8.06, 0.445, 16.665], [2.162, 6.973, 17.014], [1.187, 1.45, 20.862], [5.142, 0.941, 12.991], [8.754, 7.71, 12.571], [10.233, 6.393, 14.084], [10.301, 3.236, 16.441], [6.674, 1.767, 16.516], [0.296, 0.701, 19.454], [6.915, 8.275, 17.074], [5.408, 9.427, 19.233], [9.035, 8.27, 15.104], [4.482, 7.231, 16.151], [6.624, 7.633, 20.651]]}, "structure_after_r2SCAN": {"cell_angstrom": [10.5, 10.5, 30.0], "elements": "O Si O O Si O O O O O O O Si Si O O Si Si O O Si O O O O O O Si Si O Si Si O Si Si Si O Si O O O Si Si O O O O O Si Si O O Si Si O O O O O O Si O O O O Si O O O O Si O O O O Hf O O Hf O O O O O O O Hf O O O O O O Hf O O O O Hf O O O Hf Hf O O Hf Hf O O O O O O O O Hf O Hf O Hf Hf O Hf O Hf O Hf O Hf Hf O Hf O O Hf O Hf Hf O O Hf O Hf O O Te Te O Te O O O O La O O O La Te Te Te O O O O O", "tags": "11101010001001110000010010011111101100010101111100010010000101001011001012222211221111222121212211221211112221111112122212222121211121212221121111111111111111111111111", "positions_angstrom": [[2.28, 5.51, 10.27], [2.079, 8.539, 13.284], [10.198, 1.836, 11.085], [10.174, 3.996, 5.341], [4.309, 0.154, 14.057], [6.128, 1.006, 5.818], [5.708, 1.547, 10.362], [4.032, 7.667, 8.442], [0.287, 7.834, 7.656], [8.171, 8.088, 8.006], [6.222, 8.502, 12.267], [9.475, 1.37, 5.732], [5.433, 10.312, 6.713], [2.962, 4.201, 9.587], [9.828, 8.529, 9.971], [9.082, 10.054, 11.708], [9.619, 8.668, 8.406], [2.504, 10.096, 6.974], [2.319, 4.42, 5.719], [2.261, 8.677, 6.172], [0.765, 8.012, 6.112], [6.79, 7.185, 9.993], [1.303, 0.606, 6.602], [10.314, 9.224, 5.501], [5.974, 3.503, 12.239], [5.412, 8.695, 6.395], [7.575, 3.194, 5.642], [1.756, 6.796, 11.1], [5.646, 7.607, 11.073], [3.671, 4.517, 12.885], [4.85, 4.574, 11.773], [8.788, 1.005, 11.104], [10.123, 4.187, 9.963], [4.936, 7.294, 7.138], [6.087, 1.891, 11.919], [0.546, 3.178, 10.811], [6.409, 2.52, 7.945], [6.594, 1.3, 9.006], [6.242, 6.45, 7.585], [1.921, 2.978, 9.937], [8.523, 5.543, 8.564], [9.938, 8.577, 11.592], [10.264, 0.127, 6.386], [8.097, 1.09, 9.616], [0.921, 3.912, 12.243], [2.616, 7.224, 12.422], [4.347, 3.989, 10.369], [5.226, 6.133, 11.67], [9.132, 2.937, 6.049], [0.816, 5.0, 5.973], [6.099, 10.469, 8.196], [1.942, 8.008, 10.068], [6.217, 2.586, 6.32], [9.75, 4.507, 8.438], [0.21, 6.803, 11.59], [9.269, 3.171, 7.653], [0.504, 5.069, 7.571], [4.152, 6.164, 6.261], [0.719, 6.55, 5.408], [4.445, 8.634, 10.579], [3.755, 4.588, 6.492], [3.538, 1.196, 15.023], [2.544, 9.824, 8.566], [3.454, 4.271, 8.056], [0.744, 9.089, 12.486], [7.463, 6.754, 8.578], [2.327, 1.346, 18.423], [7.674, 1.612, 12.137], [3.888, 0.28, 6.572], [4.923, 3.544, 5.993], [3.26, 8.634, 9.444], [9.679, 10.195, 7.848], [3.972, 0.812, 20.764], [2.841, 2.64, 22.428], [0.115, 2.632, 22.623], [4.245, 7.881, 22.918], [2.873, 0.883, 24.379], [8.124, 0.884, 24.38], [3.065, 5.939, 20.253], [8.734, 9.391, 18.853], [0.109, 6.128, 22.627], [8.119, 4.382, 24.394], [10.556, 8.273, 17.271], [6.518, 5.527, 16.807], [7.084, 2.836, 17.828], [9.766, 4.162, 14.756], [9.492, 4.378, 22.919], [2.869, 4.38, 24.389], [0.434, 0.877, 24.438], [3.786, 7.826, 20.705], [2.832, 6.126, 22.431], [9.246, 4.468, 20.836], [8.082, 6.126, 22.433], [7.827, 6.237, 20.406], [8.091, 2.642, 22.433], [0.115, 9.626, 22.619], [4.25, 2.861, 18.653], [6.819, 1.143, 20.262], [1.582, 2.631, 24.011], [8.121, 7.879, 24.384], [4.164, 4.345, 20.815], [5.68, 7.886, 24.448], [5.205, 9.207, 17.04], [7.352, 9.702, 20.323], [5.318, 9.77, 14.962], [9.188, 6.311, 18.897], [4.245, 4.382, 22.918], [6.833, 2.634, 24.015], [5.361, 9.631, 22.626], [1.605, 2.787, 16.006], [3.986, 5.812, 18.453], [1.349, 6.649, 19.263], [5.29, 0.864, 17.054], [1.264, 9.566, 19.723], [9.293, 7.824, 20.901], [0.43, 7.88, 24.443], [8.763, 9.182, 16.796], [5.685, 0.882, 24.441], [9.497, 7.877, 22.915], [5.678, 4.382, 24.447], [3.034, 2.554, 20.273], [4.25, 0.884, 22.914], [2.869, 7.879, 24.386], [6.829, 6.132, 24.018], [5.366, 2.635, 22.626], [8.034, 2.643, 20.188], [5.358, 6.134, 22.632], [3.54, 9.577, 19.829], [2.839, 9.63, 22.43], [3.444, 2.096, 16.856], [10.39, 8.067, 19.278], [1.777, 4.255, 19.986], [1.581, 9.627, 24.011], [1.818, 5.202, 14.572], [8.091, 9.63, 22.431], [10.506, 4.758, 19.267], [0.427, 4.378, 24.445], [9.502, 0.879, 22.913], [6.831, 9.631, 24.013], [9.715, 2.915, 18.872], [9.312, 0.874, 20.644], [1.577, 6.126, 24.015], [6.85, 4.495, 19.771], [5.429, 4.4, 18.263], [7.019, 6.92, 14.348], [0.366, 4.866, 17.204], [5.598, 5.953, 15.264], [7.528, 8.697, 13.69], [4.653, 3.634, 16.339], [2.21, 3.635, 13.706], [1.589, 7.941, 14.704], [3.198, 9.701, 13.326], [3.316, 8.939, 17.809], [8.147, 0.592, 16.436], [2.226, 7.074, 16.85], [1.253, 1.636, 20.667], [5.145, 1.033, 12.921], [8.763, 7.761, 12.504], [10.211, 6.392, 14.022], [10.294, 3.299, 16.321], [6.733, 1.863, 16.291], [0.385, 0.838, 19.281], [7.003, 8.433, 16.896], [5.471, 9.587, 19.071], [9.1, 8.34, 14.967], [4.547, 7.337, 15.985], [6.698, 7.787, 20.437]]}, "run_times": ["melt and quench of 2 cells with the learned potential PET-MAD, 64 runs (167 atoms): 2,096 to 5,328 s each on 4 vCPUs (AMD EPYC, Intel Xeon).", "r²SCAN relaxation, 128 runs (167 atoms): 142 to 1,165 s each on 16 vCPUs (AMD EPYC, Intel Xeon).", "HSE06 single point, 4 runs (167 atoms): 651 to 1,505 s each on 16 vCPUs (AMD EPYC, Intel Xeon)."]}